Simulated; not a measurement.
{"formula": "CuInZrS3", "space_group": "Cmcm", "property": "band gap under pressure", "method": {"name": "r²SCAN, from cells of slightly less and more volume with the shape and atoms relaxed, at 0 K", "program": "dft", "known_error": "In our tests of r²SCAN on nine mostly stiff crystals without moments, the gap's dE/d ln V was on average 1.0 eV from the measured one and its dE/dP 7 meV per GPa, though a soft crystal's error per GPa can be many times that."}, "notes": ["The remaining notes are on the crystal's structure and ground state.", "r²SCAN puts Cu's and Ag's filled d levels too high, so such a compound's gap is typically 0.6 to 1.1 eV too narrow, and can close."], "caution": "Some of these results are doubtful; see the notes after them.", "structure": {"cell": {"a": 3.707, "b": 13.98, "c": 9.779}, "sites": [["Cu", "4c", 0, 0.4616, 0.25], ["In", "4c", 0, 0.74, 0.25], ["Zr", "4a", 0, 0, 0], ["S", "4c", 0, 0.0631, 0.25], ["S", "8f", 0, 0.3756, 0.0522]], "relaxed_in": "r²SCAN", "starting_structure": "a calculated one from the Alexandria database"}, "values": {"gap_slope_with_pressure_meV_per_GPa": null, "gap_slope_with_log_volume_eV": null, "least_direct_gap_slope_with_log_volume_eV": 5.85, "hydrostatic_bulk_modulus_GPa": 39.4}, "ground_state": {"method": "r²SCAN", "program": "dft", "energy_above_hull_meV_per_atom": 25, "band_gap_eV": 0.69, "magnetic_order": "none"}, "notes_on_the_results": {"notes": ["With 2% less and more volume (steps of 0.02 in ln V), and the shape and atoms relaxed, the pressure changes by +0.83 and −0.75 GPa, which is a bulk modulus of 39.4 GPa. Each 1% of volume changes a by 0.21%, b by 0.59% and c by 0.19%.", "The r²SCAN gap changes by −120 meV when squeezed and by +92 meV when stretched. Those make no single slope, as the top of the valence bands moves to another k-point when stretched. The squeezed side alone gives a dE/d ln V of 6.02 eV and the stretched side 4.60, and neither counts as a result.", "The least direct gap changes by −120 meV when squeezed and by +114 meV when stretched, so its dE/d ln V is 5.85 eV and its dE/dP is −148.7 meV per GPa."]}, "run_times": {"this_property": ["r²SCAN relaxation in a fixed cell, 6 runs (12 atoms, 160 k-points): from 9 s (1 step) to 17 s (4 steps) on 16 vCPUs (AMD EPYC), summing to 80 s.", "r²SCAN single point with band energies, 3 runs (12 atoms, 120 k-points): from 13 s (bands at 28 k-points) to 21 s (bands at 26 k-points) on 4 vCPUs (AMD EPYC), summing to 55 s.", "Together these used 25 vCPU-minutes."]}}